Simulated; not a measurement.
{"formula": "BaTaF7", "space_group": "Pa-3", "property": "electronic permittivity and Born charges", "method": {"name": "HSE06 perturbation theory, with the ions held, on the structure from r²SCAN", "program": "dft", "known_error": "In our tests of HSE06 on 19 crystals without moments, the electronic permittivity was typically 2% from the measured one, and at worst 35% too low."}, "notes": ["The indices and the reflectance, at normal incidence, hold well below the gap and above the vibrations, and the polarisability is by Clausius and Mossotti's relation.", "Tensors have x along a and y in the plane of a and b, and a Born tensor is that of the atom at its site's listed position, with a row for each direction of the field. An element's sites are numbered in the structure's order.", "The structure's stability wasn't tested in HSE06.", "The values leave out spin–orbit coupling.", "The remaining notes are on the crystal's structure and ground state.", "The gap of a halide in r²SCAN is typically 25 to 35% too narrow, by our tests."], "caution": "The crystal's structure or ground state is in some doubt; see the notes after the results.", "structure": {"cell": {"a": 9.908}, "sites": [["Ba", "4a", 0, 0, 0], ["Ba", "4b", 0.5, 0.5, 0.5], ["Ta", "8c", 0.2234, 0.2234, 0.2234], ["F", "8c", 0.3358, 0.3358, 0.3358], ["F", "24d", 0.0529, 0.1178, 0.2561], ["F", "24d", 0.1008, 0.1348, 0.7747]], "relaxed_in": "r²SCAN", "starting_structure": "a calculated one from the Materials Project"}, "values": {"electronic_permittivity": 2.43, "refractive_index": 1.56, "principal_refractive_indices": [1.558, 1.558, 1.558], "birefringence": 0.0, "reflectance_below_the_gap": 0.048, "electronic_polarisability_Å3_per_formula_unit": 9.36, "electronic_permittivity_tensor": [[2.43, 0, 0], [0, 2.43, 0], [0, 0, 2.43]], "born_charges_e": [{"site": "Ba1", "mean": 2.83, "tensor": [[2.83, 0.01, 0.08], [0.08, 2.83, 0.01], [0.01, 0.08, 2.83]]}, {"site": "Ba2", "mean": 2.82, "tensor": [[2.82, 0, 0.09], [0.09, 2.82, 0], [0, 0.09, 2.82]]}, {"site": "Ta", "mean": 5.22, "tensor": [[5.22, 0.03, 0.17], [0.17, 5.22, 0.03], [0.03, 0.17, 5.22]]}, {"site": "F1", "mean": -1.1, "tensor": [[-1.1, -0.51, -0.5], [-0.5, -1.1, -0.51], [-0.51, -0.5, -1.1]]}, {"site": "F2", "mean": -1.19, "tensor": [[-1.5, -0.52, 0.17], [-0.53, -1.05, 0.15], [0.21, 0.15, -1.03]]}, {"site": "F3", "mean": -1.12, "tensor": [[-1.12, -0.61, 0.25], [-0.62, -1.37, 0.32], [0.29, 0.34, -0.88]]}]}, "ground_state": {"method": "r²SCAN", "program": "dft", "energy_above_hull_meV_per_atom": 0, "magnetic_order": "none"}, "notes_on_the_results": {"notes": ["The remaining notes are on the crystal's structure and ground state.", "Learned potentials relaxed some other structures of this formula and put them higher, and DFT didn't calculate them, so one may still be lower."]}, "run_times": {"this_property": ["HSE06 single point (72 atoms, 4 k-points): 29 s on 16 vCPUs (AMD EPYC).", "HSE06 DFPT permittivity and Born charges with their ground state (72 atoms, 4 k-points, further k-points of its own for the field's response): 2.5 min on 32 vCPUs (AMD EPYC).", "Together these used 86 vCPU-minutes."]}}